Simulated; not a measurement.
{"formula": "K2Ti(BO3)2", "space_group": "R-3m", "property": "relaxed structure and formation energy", "method": {"name": "r²SCAN", "program": "dft", "known_error": "On oxides and halides in our tests, it missed measured formation enthalpies by 0.07 eV per atom and volumes by 1% on average. Its competing phases and elements may have used any of our builds. Put on one zero, their energies agreed within 0.13 meV per atom in nine of ten, but about one magnetic run in fifty ended in another state."}, "notes": ["A learned potential took the relaxation's first steps, and DFT finished it. No distortion of lower symmetry was looked for, except any that an order of spins or orbitals brings, so the crystal may be unstable against one.", "The hull is built from a list of measured and predicted phases of these elements, in the same method. Most of those were relaxed by a learned potential and then loosely by DFT, which in a few left the potential's cell as it was.", "In our tests the cohesive energies of 22 transition metals missed by 0.4 eV per atom on average, and a compound carries its elements' errors in proportion.", "Our list of phases has no other structure of this formula, so none was compared.", "The gap in r²SCAN is typically 20 to 30% too narrow, by our tests."], "values": {"formation_energy_eV_per_atom": -2.717, "energy_above_hull_meV_per_atom": 3, "cohesive_energy_eV_per_atom": 5.97, "band_gap_eV": 2.32, "gap_is_direct": true, "least_direct_gap_eV": 2.32, "density_g_per_cm3": 3.11, "volume_Å3_per_atom": 11.81, "magnetic_order": "none", "dimensions_of_bonding": 3, "is_polar": false, "nearest_neighbours_Å": {"B–O": 1.38, "Ti–O": 1.96, "K–O": 2.74}, "neighbours": {"K": "9 O (6 at 2.74 and 3 at 2.90 Å) [3 more O at 3.54 Å]", "Ti": "6 O at 1.96 Å [TiO₆ octahedron]", "B": "3 O at 1.38 Å", "O": "1 B at 1.38 Å, 1 Ti at 1.96 Å (B–O–Ti 143°) and 3 K (2 at 2.74 and 1 at 2.90 Å)"}, "shortest_distances_of_other_pairs_Å": {"K–B": 3.13, "K–K": 3.31, "K–Ti": 3.58}, "lowest_mixture_of_other_formulas": [{"formula": "KBO2", "space_group": "R-3c", "share_of_atoms": 0.485, "formation_energy_eV_per_atom": -2.467, "structure_is_from": "the Materials Project"}, {"formula": "K2Ti6O13", "space_group": "C2/m", "share_of_atoms": 0.318, "formation_energy_eV_per_atom": -3.199, "structure_is_from": "the Materials Project"}, {"formula": "K2B4O7", "space_group": "P-1", "share_of_atoms": 0.197, "formation_energy_eV_per_atom": -2.569, "structure_is_from": "the Materials Project"}], "energy_above_that_mixture_meV_per_atom": 3}, "structure": {"cell": {"a": 5.136, "c": 17.066}, "sites": [["K", "6c", 0, 0, 0.2096], ["Ti", "3a", 0, 0, 0], ["B", "6c", 0, 0, 0.399], ["O", "18h", 0.1547, 0.8453, 0.5992]], "relaxed_in": "r²SCAN", "before_relaxation": {"source": "a calculated one, made by putting other elements into a structure from the Materials Project or the Crystallography Open Database and relaxing it with the learned potential PET-OMat", "space_group": "R-3m", "cell": {"a": 5.183, "c": 17.638}, "sites": [["K", "6c", 0, 0, 0.2099], ["Ti", "3a", 0, 0, 0], ["B", "6c", 0, 0, 0.3972], ["O", "18h", 0.1544, 0.8456, 0.6008]]}}, "notes_on_the_results": {"notes": ["Through its 6 O, Ti shares corners with 6 B. Through its 3 O, B shares corners with 3 Ti. That count leaves out K.", "The formation energy is relative to bcc K, ω-Ti (lower in r²SCAN than its usual form), α-rhombohedral B and O₂ molecules.", "The relaxed crystal is itself among the listed phases, one from Alexandria.", "No moments survive from a start with parallel spins.", "The band gap is direct, at Γ."]}, "run_times": {"relaxation_and_ground_state": ["r²SCAN single point, 2 runs (11 atoms): 11 s (320 k-points) and 13 s (108 k-points, spin-polarised) on 4 vCPUs (AMD EPYC).", "r²SCAN relaxation (11 atoms, 108 k-points, 6 steps): 16 s on 4 vCPUs (Intel Xeon).", "r²SCAN single point with band energies, 2 runs (11 atoms, 108 k-points): 3 s (bands at 3 k-points) and 5 s (bands at 65 k-points) on 4 vCPUs (AMD EPYC).", "Together these used 3.2 vCPU-minutes."]}}